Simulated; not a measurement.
{"formula": "PbMoO4", "space_group": "I4_1/a", "property": "an insulator's gap by GW with its levels iterated, and r²SCAN's screening held", "method": {"name": "evGW₀, starting from the crystal as relaxed in r²SCAN", "program": "VASP 6.6.1; our DFT code", "as_run": ["evGW₀, by VASP on top of our DFT code's G₀W₀, on the structure that r²SCAN relaxed in our DFT code, without spin–orbit coupling or phonons. The levels in G are iterated, while the orbitals and the screening stay r²SCAN's."], "by_quantity": ["band gap, least direct gap: evGW₀"], "in_general": "The quasiparticle levels are put back into the Green's function until they reproduce themselves, while the orbitals and the screening stay r²SCAN's. That suits s and p semiconductors, and fails where r²SCAN's bands are poor. Spin–orbit coupling and phonons are left out. On nine simple solids it missed measured gaps, with phonons' effect removed, by 0.1 eV on average and 0.4 at worst. Our DFT code calculates the first step and VASP the further cycles. Our own scripts extrapolate the first step in plane waves and k-points, add the cycles' change, and interpolate onto denser bands."}, "notes": ["evGW₀, by VASP on top of our DFT code's G₀W₀, on the structure that r²SCAN relaxed in our DFT code, without spin–orbit coupling or phonons. The levels in G are iterated, while the orbitals and the screening stay r²SCAN's.", "Spin–orbit coupling on Pb can narrow the gap by tenths of an eV or more where its p or d states form a band edge, above all a degenerate one."], "values": {"band_gap_by_evGW₀_in_eV": 4.65, "least_direct_gap_by_evGW₀_in_eV": 4.78}, "structure": {"origin_choice": 2, "cell": {"a": 5.455, "c": 12.067}, "sites": [["Pb", "4a", 0, 0.25, 0.125], ["Mo", "4b", 0, 0.25, 0.625], ["O", "16f", 0.1385, 0.0165, 0.7063]], "relaxed_in": "r²SCAN", "starting_structure": "a measured one from the Crystallography Open Database"}, "notes_on_the_results": {"notes": ["Band gap by evGW₀: 4.65 eV, indirect, from a point near k = (0.34, 0.4, 0) to the zone-boundary point k = (0.5, 0, 0.5). The least direct gap is 4.78 eV, at a point near k = (0.47, 0.01, 0). Here k is in the reciprocal axes of the conventional cell.", "Between the two edge states r²SCAN gives a gap of 3.00 eV, one step of GW from it gives 4.40 and evGW₀ gives 4.65.", "One step keeps only the share Z of the correction, 0.77 at the top and 0.78 at the bottom, and iterating the levels restores part of the rest.", "Convergence: the first step is our DFT code's, extrapolated in its k-mesh and basis, with a remainder that is fitted to higher cutoffs in small cells. What the cycles add to it is VASP's, on 27 k-points with the screening cut off at 100 eV. The numerical error is about ±0.09 eV, its largest part from the first step's extrapolations."], "on_the_method": {"caveats": ["The numerical error is about ±0.09 eV, its largest part from the first step's extrapolations."], "uncertainty_of_the_calculation": {"band gap": "0.09 eV"}}}, "run_times": {"this_calculation": ["Our DFT code, G₀W₀@r²SCAN quasiparticle energies with their ground state, 4 runs (12 atoms): from 27 s (4 k-points, 460 bands, 100 eV screening cutoff) to 2.6 min (3×3×3 k-mesh, 460 bands, 100 eV screening cutoff) on 4 vCPUs (Intel Xeon), summing to 6.7 min.", "Our DFT code, G₀W₀@r²SCAN quasiparticle energies with their ground state, 2 runs (12 atoms): 5.0 min (4×4×4 k-mesh, 460 bands, 100 eV screening cutoff) and 7.3 min (4 k-points, 1,769 bands, 260 eV screening cutoff) on 16 vCPUs (Intel Xeon).", "Our DFT code, r²SCAN single point with band energies (12 atoms, 75 k-points, bands at 12 k-points): 5 s on 4 vCPUs (Intel Xeon)."]}}